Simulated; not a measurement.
{"formula": "Mg6In2Ga", "space_group": "P-62m", "property": "relaxed structure and formation energy", "method": {"name": "r²SCAN", "program": "dft", "known_error": "On alloys and other crystals with few anions or none in our tests, it missed measured formation enthalpies by 0.05 eV per atom and volumes by 1.5% on average. Its competing phases and elements may have used any of our builds. Put on one zero, their energies agreed within 0.13 meV per atom in nine of ten, but about one magnetic run in fifty ended in another state."}, "notes": ["DFT took every step of the relaxation. No distortion of lower symmetry was looked for, except any that an order of spins or orbitals brings, so the crystal may be unstable against one.", "The hull is built from a list of measured and predicted phases of these elements, in the same method. Most of those were relaxed by a learned potential and then loosely by DFT, which in a few left the potential's cell as it was.", "The states at the Fermi level are averaged over about 0.1 eV.", "A label such as Mg1 counts that element's sites, in the structure's order.", "The formation energy is relative to hcp Mg, tetragonal In and α-Ga.", "Our list of phases has no other structure of this formula, so none was compared."], "values": {"formation_energy_eV_per_atom": -0.147, "energy_above_hull_meV_per_atom": 0, "cohesive_energy_eV_per_atom": 2.14, "band_gap_eV": 0.0, "states_at_fermi_level_per_eV_per_atom": 0.3, "unenhanced_sommerfeld_coefficient_mJ_per_K2_per_mol_of_atoms": 0.7, "density_g_per_cm3": 3.78, "volume_Å3_per_atom": 21.73, "magnetic_order": "none", "dimensions_of_bonding": 3, "is_polar": false, "nearest_neighbours_Å": {"Mg–Ga": 2.77, "Mg–In": 2.96}, "neighbours": {"Mg1": "2 Ga at 2.77 Å, 2 In at 2.96 Å and 8 Mg (4 at 3.18, 2 at 3.39 and 2 at 3.53 Å)", "Mg2": "1 Ga at 2.96 Å, 4 In at 3.08 Å and 8 Mg (4 at 3.18, 2 at 3.39 and 2 at 3.53 Å)", "In": "9 Mg (3 at 2.96 and 6 at 3.08 Å) and 2 In at 3.53 Å", "Ga": "9 Mg (6 at 2.77 and 3 at 2.96 Å)"}, "shortest_distances_of_other_pairs_Å": {"Ga–Ga": 3.53}, "lowest_mixture_of_other_formulas": [{"formula": "Mg2In", "space_group": "P-62m", "share_of_atoms": 0.667, "formation_energy_eV_per_atom": -0.13, "structure_is_from": "the Materials Project"}, {"formula": "Mg2Ga", "space_group": "P-62c", "share_of_atoms": 0.333, "formation_energy_eV_per_atom": -0.154, "structure_is_from": "the Materials Project"}], "energy_above_that_mixture_meV_per_atom": -9}, "structure": {"cell": {"a": 7.995, "c": 3.532}, "sites": [["Mg", "3f", 0.2674, 0, 0], ["Mg", "3g", 0.6292, 0, 0.5], ["In", "2c", "1/3", "2/3", 0], ["Ga", "1b", 0, 0, 0.5]], "relaxed_in": "r²SCAN", "before_relaxation": {"source": "a calculated one from the Alexandria database", "space_group": "P-62m", "cell": {"a": 7.809, "c": 3.867}, "sites": [["Mg", "3f", 0.2524, 0, 0], ["Mg", "3g", 0.6214, 0, 0.5], ["In", "2c", "1/3", "2/3", 0], ["Ga", "1b", 0, 0, 0.5]]}}, "notes_on_the_results": {"notes": ["The relaxed crystal is itself among the listed phases, one from Alexandria.", "No moments survive from a start with parallel spins."]}, "run_times": {"relaxation_and_ground_state": ["The learned potential PET-MAD, first guess at the structure, which DFT may not use (9 atoms): 14 s on 4 vCPUs (AMD EPYC).", "r²SCAN single point, 8 runs (9 atoms): from 11 s (250 k-points, light settings) to 29 s (686 k-points) on 4 vCPUs (AMD EPYC), summing to 2.4 min.", "r²SCAN relaxation, 4 runs (9 atoms): from 15 s (112 k-points, 4 steps) to 30 s (275 k-points, 9 steps) on 4 vCPUs (AMD EPYC), summing to 1.7 min.", "r²SCAN relaxation (9 atoms, 686 k-points, 8 steps): 17 s on 16 vCPUs (AMD EPYC).", "r²SCAN single point with band energies (9 atoms, 275 k-points, bands at 140 k-points): 9 s on 16 vCPUs (AMD EPYC).", "Together these used 24 vCPU-minutes."]}}